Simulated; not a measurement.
{"formula": "C5H7NO", "space_group": "P2_1/c", "property": "refractive index and optical absorption", "method": {"name": "r²SCAN+rVV10 by independent particles, moved to HSE06's gap, without excitons, local fields, phonons or spin–orbit coupling", "program": "dft", "known_error": "In our tests on three crystals of molecules or rare-gas atoms the refractive index was 6 to 9% too high, partly because their relaxed cells are denser than the measured ones."}, "notes": ["Local fields, which are strong in a molecule or a molecular ion, would lower the index most along its bonds, and can halve the birefringence, though they hardly changed a carbonate's.", "The onsets rest on HSE06's gap, which is too narrow in such crystals, and leave out excitons, which lower a real edge and so take back much of that error, or reverse it. In our two tests, that gap lay 0.3 and 0.4 eV above the measured edge of absorption.", "Coordinates of k are in the reciprocal axes of the conventional cell.", "The remaining notes are on the crystal's structure and ground state.", "In a crystal of molecules, the gap in r²SCAN+rVV10 was typically 35 to 45% narrower than by G₀W₀ in our tests."], "structure": {"cell": {"a": 5.563, "b": 12.045, "c": 7.143, "beta": 101.18}, "sites": [["C", "4e", 0.0147, 0.1311, 0.2486], ["C", "4e", 0.0467, 0.2468, 0.2702], ["C", "4e", 0.2413, 0.0719, 0.356], ["C", "4e", 0.2768, 0.2303, 0.8765], ["C", "4e", 0.4207, 0.1652, 0.4311], ["H", "4e", 0.0883, 0.6916, 0.7892], ["H", "4e", 0.1924, 0.0224, 0.4717], ["H", "4e", 0.2735, 0.061, 0.8881], ["H", "4e", 0.3107, 0.0145, 0.2604], ["H", "4e", 0.4177, 0.6643, 0.1351], ["H", "4e", 0.4854, 0.1618, 0.5855], ["H", "4e", 0.4551, 0.6253, 0.492], ["O", "4e", 0.1685, 0.5803, 0.3407], ["N", "4e", 0.3732, 0.1319, 0.9252]], "relaxed_in": "r²SCAN+rVV10", "starting_structure": "a measured one from the Crystallography Open Database"}, "values": {"refractive_index_at_long_wavelengths": 1.75, "electronic_permittivity": 3.08, "refractive_index_at_589_nm": 1.8, "refractive_index_at_589_nm_by_polarisation": {"at 23° from c": 1.54, "along b": 1.92, "at 35° from a": 1.92}, "birefringence_at_long_wavelengths": 0.338, "birefringence_at_589_nm": 0.387, "abbe_number": 20, "onset_of_direct_absorption_at_1_per_μm_eV": 4.41, "onset_above_band_gap_eV": 0.04, "onset_of_direct_absorption_at_10_per_μm_eV": 4.56, "direct_absorption_at_589_nm_per_μm": 0, "efficiency_of_an_ideal_solar_cell_0.5_μm_thick_by_direct_absorption_percent": 0.0}, "ground_state": {"method": "r²SCAN+rVV10", "program": "dft", "energy_above_hull_meV_per_atom": 124, "magnetic_order": "none"}, "notes_on_the_results": {"notes": ["Every transition is moved up by 0.79 eV, which makes the least direct gap 4.37 eV, as in HSE06. That is also its band gap.", "The transition across r²SCAN+rVV10's least direct gap, at the zone-boundary point k = (0.5, 0, 0), is forbidden or nearly so: its Kane energy 2|p|²/m is under 0.01 eV. The first transition at that point whose mean Kane energy is 1 eV or more lies 0.05 eV higher.", "Some polarisation reaches 1 per μm at 4.40 eV, and at 4.56 eV all of them do, a spread of 0.16 eV. The first polarisation lies at 43° from a and the last at 31° from c, 89° apart.", "Up to 11 eV, the mean ε₂, smoothed by 0.1 eV, has peaks of 6.6 at 5.0 eV and 1.7 at 7.3 eV."]}, "run_times": {"this_property": ["HSE06 single point with band energies (56 atoms, 12 k-points, bands at 7 k-points): 47 s on 16 vCPUs (Intel Xeon).", "r²SCAN+rVV10 single point with independent-particle optics (56 atoms, 40 k-points, 199 bands, k·p interpolation between the k-points): 30 s on 16 vCPUs (Intel Xeon).", "r²SCAN+rVV10 single point with independent-particle optics (56 atoms, 40 k-points, 1 k-point for the optics, 81 empty bands): 36 s on 16 vCPUs (Intel Xeon).", "Together these used 30 vCPU-minutes."]}}